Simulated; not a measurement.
{"series": "Ions by the loss of O from RuO2(OH)ₙ, in the gas", "what_changes": "the number of OH ligands, n", "about": "These values are gathered from the members' own records, and the series may have further members that aren't given here. A pair of members is compared in the methods that have both. The methods disagree on it if two put it in opposite orders, each by more than any stated margin, and it's otherwise too close to tell if one is within that margin. Signs are counted likewise. A percentage is null where the mean size is within the margin. Agreement between methods doesn't show that they're right.", "quantities": [{"quantity": "the threshold at 0 K of dissociative attachment, with the electron on what is lost, in eV", "methods_and_checks": ["A threshold is the least energy that an electron has to bring for the parts at rest, with no barrier or resonance calculated, and a negative one means that the step gives out energy. Single points in PySCF, in a triple-zeta basis with diffuse functions (quadruple zeta for CCSD(T)), on ωB97X-D3(BJ) structures, with a shared spin–orbit shift and, unless the value is vertical, zero-point energy. A member may never have been made. Each ion has the lowest form that any start reached. Other isomers weren't searched for, and may lie lower. Thresholds of attachment aren't checked against measurements."], "members": [{"member": "e⁻ + RuO2 → RuO + O⁻", "note": "ωB97M-V is 0.38 eV from CCSD(T) for this value, so the main value is unsure. CCSD(T) is unsure, since its triples move it by 0.91 eV for this value.", "ωB97M-V": 3.76, "PBE0-D3(BJ)": 3.59, "r²SCAN-D4": 3.67, "B2GP-PLYP-D3(BJ)": 4.2, "CCSD(T)": 4.13}, {"member": "e⁻ + RuO2(OH) → RuO(OH) + O⁻", "note": "The methods disagree on the spin of RuO(OH): the quartet is lower in r²SCAN-D4, by up to 0.03 eV. The relaxed RuO(OH) is taken as the doublet in every method. ωB97M-V is 0.57 eV from CCSD(T) for this value, so the main value is unsure. Its own record has more doubts.", "ωB97M-V": 2.9, "PBE0-D3(BJ)": 3.3, "r²SCAN-D4": 3.9, "B2GP-PLYP-D3(BJ)": 3.69, "CCSD(T)": 3.47}, {"member": "e⁻ + RuO2(OH)2 → RuO(OH)2 + O⁻", "note": "The methods disagree on the spin of RuO(OH)2: the singlet is lower in ωB97M-V, by up to 0.05 eV. The relaxed RuO(OH)2 is taken as the triplet in every method. ωB97M-V is 0.67 eV from CCSD(T) for this value, so the main value is unsure. Its own record has more doubts.", "ωB97M-V": 2.33, "PBE0-D3(BJ)": 2.58, "r²SCAN-D4": 3.11, "B2GP-PLYP-D3(BJ)": 3.26, "CCSD(T)": 3.0}], "agreement": {"margin": 0.05, "all methods": {"on_each_member's_sign": {"agree": 3, "disagree": 0}, "on_each_pair's_order": {"agree": 2, "disagree": 1}}, "PBE0-D3(BJ) against ωB97M-V": {"on_each_member's_sign": {"agree": 3, "disagree": 0}, "on_each_pair's_order": {"agree": 3, "disagree": 0}, "mean_difference": 0.16, "mean_absolute_difference_as_percent_of_the_mean_size": 9.1, "mean_absolute_difference_in_changes_between_members_as_percent_of_their_mean_size": 39.9}, "r²SCAN-D4 against ωB97M-V": {"on_each_member's_sign": {"agree": 3, "disagree": 0}, "on_each_pair's_order": {"agree": 2, "disagree": 1}, "mean_difference": 0.563, "mean_absolute_difference_as_percent_of_the_mean_size": 20.8, "mean_absolute_difference_in_changes_between_members_as_percent_of_their_mean_size": 76.2}, "B2GP-PLYP-D3(BJ) against ωB97M-V": {"on_each_member's_sign": {"agree": 3, "disagree": 0}, "on_each_pair's_order": {"agree": 3, "disagree": 0}, "mean_difference": 0.72, "mean_absolute_difference_as_percent_of_the_mean_size": 24.0, "mean_absolute_difference_in_changes_between_members_as_percent_of_their_mean_size": 34.3}, "CCSD(T) against ωB97M-V": {"on_each_member's_sign": {"agree": 3, "disagree": 0}, "on_each_pair's_order": {"agree": 3, "disagree": 0}, "mean_difference": 0.537, "mean_absolute_difference_as_percent_of_the_mean_size": 17.9, "mean_absolute_difference_in_changes_between_members_as_percent_of_their_mean_size": 21.0}}}, {"quantity": "the threshold at 0 K of dissociative ionisation, in eV", "methods_and_checks": ["A threshold is the least energy that an electron has to bring for the parts at rest, with no barrier or resonance calculated, and a negative one means that the step gives out energy. Single points in PySCF, in a triple-zeta basis with diffuse functions (quadruple zeta for CCSD(T)), on ωB97X-D3(BJ) structures, with a shared spin–orbit shift and, unless the value is vertical, zero-point energy. A member may never have been made. Each ion has the lowest form that any start reached. Other isomers weren't searched for, and may lie lower. The check that follows covers only the members that are marked as within it. On 16 measured thresholds of dissociative ionisation (of halomethanes, three hydrides and three carbonyls), ωB97M-V is off by a mean of 0.25 eV (2.1%), which passes the limit of 3% that was set beforehand, as do its trends."], "members": [{"member": "e⁻ + RuO2 → RuO⁺ + O + 2 e⁻", "note": "The methods disagree on the spin of RuO⁺: the quartet is lower in PBE0-D3(BJ) and r²SCAN-D4, by up to 0.39 eV. The relaxed RuO⁺ is taken as the doublet in every method. ωB97M-V is 0.50 eV from CCSD(T) for this value, so the main value is unsure. Its own record has more doubts.", "ωB97M-V": 13.56, "PBE0-D3(BJ)": 13.77, "r²SCAN-D4": 14.3, "B2GP-PLYP-D3(BJ)": 14.01, "CCSD(T)": 14.05}, {"member": "e⁻ + RuO2(OH) → RuO(OH)⁺ + O + 2 e⁻", "note": "ωB97M-V is 0.48 eV from CCSD(T) for this value, so the main value is unsure. CCSD(T) is unsure, since its triples move it by 0.66 eV for this value.", "ωB97M-V": 12.75, "PBE0-D3(BJ)": 13.08, "r²SCAN-D4": 13.84, "B2GP-PLYP-D3(BJ)": 13.27, "CCSD(T)": 13.23}, {"member": "e⁻ + RuO2(OH)2 → RuO(OH)2⁺ + O + 2 e⁻", "note": "ωB97M-V is 0.40 eV from CCSD(T) for this value, so the main value is unsure. CCSD(T) is unsure, since its triples move it by 0.65 eV for this value. Its own record has more doubts.", "ωB97M-V": 13.11, "PBE0-D3(BJ)": 13.19, "r²SCAN-D4": 13.61, "B2GP-PLYP-D3(BJ)": 13.99, "CCSD(T)": 13.5}], "agreement": {"margin": 0.05, "all methods": {"on_each_member's_sign": {"agree": 3, "disagree": 0}, "on_each_pair's_order": {"agree": 1, "disagree": 1, "too_close_to_tell": 1}}, "PBE0-D3(BJ) against ωB97M-V": {"on_each_member's_sign": {"agree": 3, "disagree": 0}, "on_each_pair's_order": {"agree": 3, "disagree": 0}, "mean_difference": 0.207, "mean_absolute_difference_as_percent_of_the_mean_size": 1.6, "mean_absolute_difference_in_changes_between_members_as_percent_of_their_mean_size": 30.9}, "r²SCAN-D4 against ωB97M-V": {"on_each_member's_sign": {"agree": 3, "disagree": 0}, "on_each_pair's_order": {"agree": 2, "disagree": 1}, "mean_difference": 0.777, "mean_absolute_difference_as_percent_of_the_mean_size": 5.9, "mean_absolute_difference_in_changes_between_members_as_percent_of_their_mean_size": 72.8}, "B2GP-PLYP-D3(BJ) against ωB97M-V": {"on_each_member's_sign": {"agree": 3, "disagree": 0}, "on_each_pair's_order": {"agree": 2, "disagree": 0, "too_close_to_tell": 1}, "mean_difference": 0.617, "mean_absolute_difference_as_percent_of_the_mean_size": 4.7, "mean_absolute_difference_in_changes_between_members_as_percent_of_their_mean_size": 53.1}, "CCSD(T) against ωB97M-V": {"on_each_member's_sign": {"agree": 3, "disagree": 0}, "on_each_pair's_order": {"agree": 3, "disagree": 0}, "mean_difference": 0.453, "mean_absolute_difference_as_percent_of_the_mean_size": 3.5, "mean_absolute_difference_in_changes_between_members_as_percent_of_their_mean_size": 12.3}}}, {"quantity": "the threshold at 0 K of dissociative attachment, with the electron on what remains, in eV", "methods_and_checks": ["A threshold is the least energy that an electron has to bring for the parts at rest, with no barrier or resonance calculated, and a negative one means that the step gives out energy. Single points in PySCF, in a triple-zeta basis with diffuse functions (quadruple zeta for CCSD(T)), on ωB97X-D3(BJ) structures, with a shared spin–orbit shift and, unless the value is vertical, zero-point energy. A member may never have been made. Each ion has the lowest form that any start reached. Other isomers weren't searched for, and may lie lower. Thresholds of attachment aren't checked against measurements."], "members": [{"member": "e⁻ + RuO2 → RuO⁻ + O", "note": "CCSD(T) is unsure, since its triples move it by 0.88 eV for this value. In the reference determinant of B2GP-PLYP-D3(BJ), RuO⁻ is a mixture of spins (⟨S²⟩ is 4.10, against 3.75 for a pure quartet), which makes B2GP-PLYP-D3(BJ) less sure.", "ωB97M-V": 3.91, "PBE0-D3(BJ)": 3.78, "r²SCAN-D4": 3.9, "B2GP-PLYP-D3(BJ)": 4.4, "CCSD(T)": 4.08}, {"member": "e⁻ + RuO2(OH) → RuO(OH)⁻ + O", "note": "The methods disagree on the spin of RuO(OH)⁻: the quintet is lower in PBE0-D3(BJ), by up to 0.03 eV. The relaxed RuO(OH)⁻ is taken as the singlet in every method. The methods disagree on the spin of RuO(OH)⁻: the triplet is lower in r²SCAN-D4, by up to 0.08 eV. The relaxed RuO(OH)⁻ is taken as the singlet in every method. Its own record has more doubts.", "ωB97M-V": 2.82, "PBE0-D3(BJ)": 3.17, "r²SCAN-D4": 3.82, "B2GP-PLYP-D3(BJ)": 3.43, "CCSD(T)": 3.09}, {"member": "e⁻ + RuO2(OH)2 → RuO(OH)2⁻ + O", "note": "ωB97M-V is 0.54 eV from CCSD(T) for this value, so the main value is unsure. CCSD(T) is unsure, since its triples move it by 0.97 eV for this value.", "ωB97M-V": 1.65, "PBE0-D3(BJ)": 1.98, "r²SCAN-D4": 2.71, "B2GP-PLYP-D3(BJ)": 2.58, "CCSD(T)": 2.19}], "agreement": {"margin": 0.05, "all methods": {"on_each_member's_sign": {"agree": 3, "disagree": 0}, "on_each_pair's_order": {"agree": 3, "disagree": 0}}, "PBE0-D3(BJ) against ωB97M-V": {"on_each_member's_sign": {"agree": 3, "disagree": 0}, "on_each_pair's_order": {"agree": 3, "disagree": 0}, "mean_difference": 0.183, "mean_absolute_difference_as_percent_of_the_mean_size": 9.7, "mean_absolute_difference_in_changes_between_members_as_percent_of_their_mean_size": 21.2}, "r²SCAN-D4 against ωB97M-V": {"on_each_member's_sign": {"agree": 3, "disagree": 0}, "on_each_pair's_order": {"agree": 3, "disagree": 0}, "mean_difference": 0.683, "mean_absolute_difference_as_percent_of_the_mean_size": 24.7, "mean_absolute_difference_in_changes_between_members_as_percent_of_their_mean_size": 47.3}, "B2GP-PLYP-D3(BJ) against ωB97M-V": {"on_each_member's_sign": {"agree": 3, "disagree": 0}, "on_each_pair's_order": {"agree": 3, "disagree": 0}, "mean_difference": 0.677, "mean_absolute_difference_as_percent_of_the_mean_size": 24.2, "mean_absolute_difference_in_changes_between_members_as_percent_of_their_mean_size": 19.5}, "CCSD(T) against ωB97M-V": {"on_each_member's_sign": {"agree": 3, "disagree": 0}, "on_each_pair's_order": {"agree": 3, "disagree": 0}, "mean_difference": 0.327, "mean_absolute_difference_as_percent_of_the_mean_size": 11.7, "mean_absolute_difference_in_changes_between_members_as_percent_of_their_mean_size": 16.4}}}]}